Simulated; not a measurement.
{"formula": "NbVO4", "space_group": "C2/m", "property": "lattice thermal conductivity", "of": {"temperature_K": 600}, "method": {"name": "the phonons' Boltzmann equation with three-phonon, four-phonon and isotope scattering but none by spins, and wave-like tunnelling between branches, on forces from r²SCAN+U", "program": "The DFT code, phono3py 4.13 and FourPhonon 1.3, with our own scripts for the force constants", "known_error": "In our test of r²SCAN near 300 K on 44 crystals that are bonded in three dimensions, it lay typically 13% above single crystals' measured values and 50% above polycrystals', and one in ten was off by a factor of 2. None of those was a metal or a magnet, or held hydrogen."}, "notes": ["Nb and V are ordered here on sites with like surroundings, over which a real sample may mix them at random. The conductivity is the ordered model's. Scattering by disorder is left out, so the disordered alloy's may be several times lower, above all where it mixes unlike masses.", "The conductivity is a mean over directions, for the perfect lattice as it is at 0 K, whether or not that survives to this temperature.", "The force constants were fitted to the forces in 58 randomly displaced supercells, with Born charges found by perturbation theory with PBEsol+U, on the crystal as relaxed in that, with a U of 2.4 eV on V.", "The strongest bonds set the cubic forces' share, which says little of a loosely held atom.", "The carriers' medians are weighted by the heat that each mode carries, and that of the free path needn't be the product of the other two. These medians follow whichever modes still carry the heat, so more scattering can raise them.", "Branches are counted from the lowest at each wavevector.", "The phonons' mesh has 910 wavevectors, and a listed mode's share of the heat is that of all its equivalent wavevectors together. The modes nearest Γ also stand for the longer waves that the mesh misses, so their shares, and those of the lowest frequencies, depend on the mesh.", "Tunnelling between branches is in the conductivity, and is left out of the shares of the heat and of the medians.", "The heat capacity and the diffusivity too are the vibrations' alone.", "Wavevectors q are in the reciprocal axes of the conventional cell.", "The remaining notes are on the crystal's structure and ground state.", "In our tests on oxides, the gap in r²SCAN with a U missed measured ones by 0.5 eV on average, and was about as often too wide as too narrow.", "r²SCAN+U can choose the wrong magnetic order, or give one to a crystal that really has none."], "structure": {"cell": {"a": 12.576, "b": 3.825, "c": 6.707, "beta": 107.75}, "sites": [["Nb", "4i", 0.1028, 0, 0.229], ["V", "4i", 0.1998, 0, 0.812], ["O", "4i", 0.0537, 0, 0.8631], ["O", "4i", 0.1398, 0, 0.5104], ["O", "4i", 0.2559, 0, 0.1423], ["O", "4i", 0.3646, 0, 0.7974]], "relaxed_in": "r²SCAN+U (U = 1 eV on V)", "starting_structure": "a calculated one from the Alexandria database"}, "values": {"conductivity_W_per_m_K": 6.4, "conductivity_by_axis_W_per_m_K": {"a": 5.5, "b": 8.6, "c": 5.2}, "isotopically_pure_conductivity_W_per_m_K": 6.4, "conductivity_in_100_nm_grains_W_per_m_K": 4.9, "conductivity_by_axis_within_one_100_nm_grain_W_per_m_K": {"a": 3.9, "b": 6.8, "c": 4.0}, "frequency_below_which_heat_is_carried_in_100_nm_grains_cm-1": {"50%": 107, "90%": 355}, "percent_of_heat_by_the_lowest_three_branches_in_100_nm_grains": 63, "lattice_thermal_diffusivity_mm2_per_s": 2.2, "isochoric_heat_capacity_MJ_per_m3_K": 2.97, "heat_carriers": {"median_free_path_nm": 20, "median_speed_km_per_s": 3.5, "median_lifetime_ps": 4.7, "percent_of_heat_capacity_that_carries_half_the_heat": 1.2}, "frequency_below_which_heat_is_carried_cm-1": {"50%": 84, "90%": 316}, "percent_of_heat_by_frequency_cm-1": {"0 to 50": 25, "50 to 100": 34, "100 to 150": 17, "150 to 200": 5, "200 to 250": 3, "250 to 300": 4, "300 to 350": 3, "350 to 400": 1, "400 to 450": 1, "over 450": 5}, "percent_of_heat_by_branch": {"1": 34, "2": 23, "3": 15, "4": 4, "5": 2, "6": 2, "7 to 36": 20}, "modes_that_carry_the_most_heat": [{"branch": 1, "at": "q = (1/5, 0, 0)", "equivalent_wavevectors": 2, "frequency_cm-1": 19, "speed_km_per_s": 3.3, "lifetime_ps": 210, "percent_of_heat": 3.4}, {"branch": 2, "at": "q = (0, 1/13, 0)", "equivalent_wavevectors": 2, "frequency_cm-1": 24, "speed_km_per_s": 3.8, "lifetime_ps": 96, "percent_of_heat": 2.7}, {"branch": 1, "at": "q = (0, 1/13, 0)", "equivalent_wavevectors": 2, "frequency_cm-1": 21, "speed_km_per_s": 3.2, "lifetime_ps": 83, "percent_of_heat": 1.7}, {"branch": 1, "at": "q = (1/5, 1/13, 0)", "equivalent_wavevectors": 4, "frequency_cm-1": 30, "speed_km_per_s": 4.2, "lifetime_ps": 27, "percent_of_heat": 1.6}, {"branch": 3, "at": "q = (1/5, 1/13, 0)", "equivalent_wavevectors": 4, "frequency_cm-1": 68, "speed_km_per_s": 7.7, "lifetime_ps": 7.5, "percent_of_heat": 1.4}, {"branch": 2, "at": "q = (1/5, 0, 0)", "equivalent_wavevectors": 2, "frequency_cm-1": 21, "speed_km_per_s": 4.9, "lifetime_ps": 40, "percent_of_heat": 1.4}, {"branch": 1, "at": "q = (0, 1/13, 1/7)", "equivalent_wavevectors": 4, "frequency_cm-1": 33, "speed_km_per_s": 3.4, "lifetime_ps": 34, "percent_of_heat": 1.3}, {"branch": 3, "at": "q = (1/5, 0, 0)", "equivalent_wavevectors": 2, "frequency_cm-1": 42, "speed_km_per_s": 7.5, "lifetime_ps": 16, "percent_of_heat": 1.3}], "heat_capacity_weighted_anharmonic_linewidth_percent_of_frequency": 3.3, "cubic_forces_at_classical_thermal_displacements_percent_of_harmonic": 21, "four_phonon_percent_of_heat_carrying_phonons_scattering": 9, "tunnelling_percent_of_conductivity": 11}, "ground_state": {"method": "r²SCAN+U", "program": "dft", "energy_above_hull_meV_per_atom": 0, "magnetic_order": "antiferromagnetic"}, "notes_on_the_results": {"notes": ["The forces are those of the antiferromagnetic state that was calculated, at 0 K. Its spins or orbitals then have less symmetry than the crystal, so the fit averages the force constants over their domains, and misses the harmonic forces by 1.6%. Heat that the spins carry is left out, and so is their scattering of phonons. That scattering would lower the lattice's part, above all where the spins are disordered. In our test at 300 K, MnF₂, MnO and MnTe, and NiO and Fe₂O₃ with a U, came out at 0.7 to 1.4 times their measured conductivities, but Cr₂O₃ at 3.4 times.", "The conductivity would be 9% higher without four-phonon scattering, and 1% lower in the relaxation-time approximation.", "Our own correction for the longest sound waves, which phono3py's mesh samples poorly, gives 10% of the conductivity.", "The grains' walls are taken to scatter every phonon. The conductivity in grains includes 0.70 W/(m K) of tunnelling, which was calculated again with the walls' scattering added to the modes' widths. The values by axis within one grain include tunnelling.", "Tunnelling isn't calculated again for the mean values without four-phonon scattering and with one isotope of each element, but is held at 0.69 W/(m K).", "By the fitted force constants, the lowest optical mode at Γ is 105 cm⁻¹, moving the atoms mostly along b, with 85% of its kinetic energy on Nb and 11% on O; and the lowest mode of the waves that double the cell, at q = (0, 0, 1/2), is 61 cm⁻¹, moving the atoms mostly along b, with 55% of its kinetic energy on Nb, 26% on O and 19% on V. A mode can be low because its atoms are heavy, so these shares needn't show which atom is held most loosely.", "A separate calculation of its harmonic spectrum, by frozen waves, found no imaginary mode at its own wavevectors."]}, "run_times": {"this_property": ["Drawing of randomly displaced supercells: 2 s on 4 vCPUs (AMD EPYC).", "r²SCAN+U single point, 62 runs (spin-polarised): from 45 s (96 atoms, 4 k-points) to 5.4 min (120 atoms, 12 k-points) on 16 vCPUs (AMD EPYC), summing to 1.9 h.", "PBEsol+U single point, 3 runs (24 atoms, spin-polarised): from 8 s (36 k-points) to 26 s (144 k-points) on 16 vCPUs (AMD EPYC), summing to 42 s.", "PBEsol+U single point, 2 runs (24 atoms, 18 k-points, spin-polarised, light settings): 12 to 13 s each on 4 vCPUs (AMD EPYC).", "PBEsol+U search for the lowest filling of the orbitals, 2 runs (24 atoms, 12 k-points, spin-polarised, light settings): 8 to 75 s each on 4 vCPUs (AMD EPYC).", "PBEsol+U relaxation (24 atoms, 36 k-points, spin-polarised, 6 steps): 14 s on 16 vCPUs (AMD EPYC).", "PBEsol+U single point with band energies, 3 runs (24 atoms, 144 k-points, spin-polarised): from 23 s (bands at 33 k-points) to 33 s (bands at 102 k-points) on 16 vCPUs (AMD EPYC), summing to 80 s.", "PBEsol+U DFPT permittivity and Born charges with their ground state (24 atoms, 80 k-points, further k-points of its own for the field's response, spin-polarised): 2.2 min on 16 vCPUs (AMD EPYC).", "phono3py and FourPhonon, phonon Boltzmann transport with three-phonon scattering and randomly sampled four-phonon processes, after a fit of force constants to given forces (12 atoms, 910 three-phonon q-points): 10 min on 16 vCPUs (AMD EPYC).", "Together these used 35 vCPU-hours."]}}